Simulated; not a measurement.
{"material": "amorphous SiO₂/largely crystalline HfO₂ with an oxide layer of 75% Ba and 25% La", "family": "dipole layers between amorphous silica and largely crystalline hafnia", "design": {"dopant": "Ba", "codopant": "La", "share": 25}, "added_cations_1e14_per_cm2": {"Ba": 5.44, "La": 1.81}, "method": "Learned potentials made this structure. NEP89 quenched the two films, and PET-MAD relaxed them, and then, with every mass set to 25 u, melted the middle of the stack at 5000 K, held it at 3200 K for 4.5 ps, cooled it to 1400 K in 9 ps and then to 100 K, and relaxed it. r²SCAN at 500 eV (PAW, Γ point, dipole correction) then relaxed it for up to 12 steps, towards 0.12 eV/Å. Atoms tagged 0 stayed where the potentials put them, and those tagged 2 moved as one body. The undoped stacks' and crystalline oxides' values were calculated beforehand in the DFT code, with the same PAW files. A threshold shift is the vacuum step of a blank, which is the same stack with a layer of HfO₂, less this stack's.", "check_against_measurements": "This method missed its check: for six elements, differences between mean shifts were 0.32 V off, where 0.25 was allowed and predicting no change gives 0.44. That supports a large change's direction, and not its size. The other quantities are unchecked. No measured shift was compared for Ba.", "limits": "There is no silicon channel, gate metal or fixed charge, and the layer was put at the interface by hand. The potentials have no explicit long-range electrostatics. PET-MAD's energies favour large dipoles more than r²SCAN's do, so it probably exaggerates differences between layers. The slab's free faces can set its gap. The melt's height is fixed by an assumed volume for each oxide, which the added thickness mostly repeats.", "note": "This is one small glass. Its step scatters from glass to glass by 0.6 to 1.2 V, depending on the layer, so only the mean of many is a prediction. A state's shares are as the DFT code divides it among the atoms, and another division would give other shares.", "zero_of_the_shifts": "The blank only adds HfO₂ to HfO₂, which should shift nothing, yet its vacuum step lies 0.26 ± 0.05 V from that of the stack with no layer, for an unknown cause. So the zero of these shifts is unsure by about that much, and those from the blank were mostly more negative than the measured ones.", "threshold_shift_of_all_cells_V": {"mean": -1.266, "standard_error": 0.076, "cells": 128, "mean_from_the_stack_with_no_layer": -1.001}, "r2SCAN": {"vacuum_step_hafnia_less_silica_eV": -1.149, "slab_gap_eV": 3.51, "highest_filled_state_shares": {"O": 0.95, "Si": 0.0, "Hf": 0.03, "Ba": 0.02, "La": 0.0}, "lowest_empty_state_shares": {"O": 0.46, "Si": 0.0, "Hf": 0.54, "Ba": 0.0, "La": 0.0}, "threshold_shift_V": 0.183, "largest_force_left_eV_per_angstrom": 0.113, "dopants": {"Ba": {"effective_coordination_number": 5.97, "oxygen_bond_angstrom": 2.745, "share_of_its_oxygens_on_Si": 0.48, "share_of_its_oxygens_on_Hf": 0.61}, "La": {"effective_coordination_number": 5.3, "oxygen_bond_angstrom": 2.426, "share_of_its_oxygens_on_Si": 0.89, "share_of_its_oxygens_on_Hf": 0.11}}, "Si_O_Si_bridges": 41, "oxygens_on_one_Si": 14, "O_O_bonds": 0}, "HSE06_on_that_structure": {"vacuum_step_hafnia_less_silica_eV": -1.307, "slab_gap_eV": 4.465}, "structure_from_the_learned_potentials": {"cell_angstrom": [10.5, 10.5, 30.0], "elements": "O Si Si Si O O O Si O O O O O O O Si O O Si Si O O Si O O Si O O Si O Si O Si O Si O O O Si O O O O O Si Si O O O Si O O O O Si O O Si O O O O O Si O Si O Si Si Si O O O O Hf O O O Hf Hf O Hf O Hf Hf O O Hf O O O O Hf O O O O Hf Hf O O O Hf O O Hf O O O O Hf O Hf Hf O O Hf Hf Hf O O O O O O O O O Hf O O Hf Hf Hf Hf O O O O Hf O O O O O O Ba Ba O O O O O O La Ba Ba La Ba O Ba", "tags": "00010101100101010011101101110001011110000001000010010101011110101100010112121211111222221212111212222222112122211212121121221211112122121122211111111111111111111", "positions_angstrom": [[7.743, 0.365, 5.798], [9.655, 6.299, 8.417], [7.18, 1.645, 6.673], [8.497, 6.966, 11.414], [1.966, 5.513, 6.0], [2.78, 3.619, 10.032], [10.245, 7.582, 7.632], [2.35, 9.932, 10.496], [3.066, 0.905, 10.765], [6.762, 8.245, 5.603], [7.498, 1.3, 8.251], [9.17, 1.365, 10.433], [8.402, 5.485, 7.766], [3.978, 7.806, 13.851], [0.429, 5.288, 8.338], [7.946, 1.43, 15.277], [3.124, 0.401, 7.024], [3.268, 7.054, 7.762], [1.276, 6.776, 14.964], [2.518, 2.465, 11.157], [4.927, 6.092, 9.922], [9.973, 4.476, 6.046], [5.672, 5.383, 11.229], [3.838, 10.325, 13.613], [5.882, 6.712, 7.591], [9.286, 5.477, 13.931], [8.199, 8.493, 12.06], [7.158, 9.928, 10.282], [1.796, 0.036, 7.894], [5.55, 1.588, 6.474], [4.544, 6.226, 8.349], [0.762, 10.202, 10.884], [3.195, 3.532, 8.441], [9.205, 6.808, 9.93], [3.808, 6.184, 13.698], [7.04, 2.554, 14.509], [9.497, 6.313, 12.519], [1.057, 1.199, 8.789], [6.973, 10.341, 8.8], [4.412, 6.795, 5.464], [4.245, 4.676, 7.966], [9.366, 8.758, 5.612], [4.045, 2.17, 8.549], [7.061, 6.243, 11.387], [7.913, 9.271, 6.193], [8.308, 4.665, 6.369], [7.144, 5.593, 5.565], [2.264, 9.379, 8.94], [2.991, 2.805, 12.645], [2.872, 6.86, 6.184], [5.365, 10.351, 8.442], [0.61, 8.191, 14.658], [7.734, 9.245, 7.841], [2.986, 8.888, 11.554], [6.051, 6.814, 5.979], [0.888, 2.275, 11.224], [7.751, 3.126, 6.343], [6.966, 9.586, 11.824], [9.038, 7.478, 20.282], [2.159, 6.814, 16.341], [0.046, 5.671, 15.057], [1.903, 3.441, 7.429], [9.397, 3.908, 13.588], [0.908, 4.65, 6.906], [8.036, 6.069, 14.731], [4.118, 9.002, 12.762], [0.64, 10.018, 6.923], [0.274, 8.526, 6.432], [4.538, 0.976, 7.592], [0.211, 1.149, 10.226], [1.712, 7.989, 5.794], [5.566, 8.811, 12.076], [6.477, 7.546, 20.921], [2.206, 5.793, 22.715], [5.54, 1.916, 20.191], [10.179, 2.298, 22.508], [1.13, 0.643, 16.096], [2.207, 9.294, 22.718], [2.222, 2.135, 20.131], [3.915, 5.7, 16.884], [5.201, 4.206, 17.251], [7.858, 5.873, 20.48], [2.472, 1.471, 18.259], [3.672, 9.292, 24.115], [6.337, 0.549, 23.013], [7.452, 2.3, 22.716], [4.924, 5.798, 22.531], [6.337, 7.547, 23.013], [9.23, 10.055, 17.35], [4.967, 0.546, 24.488], [9.026, 0.273, 19.864], [7.783, 4.049, 24.532], [8.02, 9.222, 20.565], [0.208, 2.25, 19.133], [9.107, 4.339, 20.275], [7.449, 9.299, 22.718], [2.028, 4.116, 20.858], [3.672, 2.292, 24.115], [8.929, 2.297, 24.096], [10.221, 7.548, 24.463], [7.781, 0.55, 24.531], [10.178, 5.796, 22.508], [3.671, 5.792, 24.113], [4.924, 9.298, 22.532], [2.577, 4.151, 17.124], [0.442, 0.451, 17.887], [2.524, 7.542, 24.531], [4.01, 6.098, 19.21], [2.524, 4.042, 24.531], [4.968, 7.544, 24.488], [1.092, 0.542, 22.996], [5.463, 1.3, 18.232], [3.98, 4.91, 20.719], [1.092, 4.042, 22.993], [1.452, 9.404, 18.64], [2.524, 0.542, 24.536], [3.962, 2.634, 17.406], [8.929, 5.796, 24.095], [9.221, 2.332, 20.39], [3.834, 1.908, 15.598], [10.223, 4.044, 24.464], [7.026, 6.094, 18.759], [10.22, 0.547, 24.464], [4.968, 4.046, 24.489], [8.499, 2.071, 16.706], [4.925, 2.299, 22.532], [3.748, 0.844, 20.574], [4.003, 3.226, 19.592], [2.554, 9.441, 20.365], [1.728, 7.688, 20.914], [2.207, 2.291, 22.717], [5.589, 7.675, 18.912], [1.092, 7.543, 22.993], [8.928, 9.297, 24.096], [7.571, 0.61, 17.966], [7.451, 5.798, 22.716], [1.228, 0.533, 20.922], [5.998, 4.133, 20.924], [7.782, 7.547, 24.53], [6.337, 4.048, 23.014], [10.177, 9.297, 22.508], [6.963, 0.253, 15.949], [6.554, 0.362, 20.974], [5.064, 7.418, 17.024], [9.083, 0.866, 14.277], [6.893, 0.47, 12.626], [0.767, 6.409, 19.123], [0.892, 10.388, 13.643], [4.549, 5.712, 12.37], [4.369, 5.374, 14.958], [7.007, 9.203, 18.79], [2.172, 6.035, 13.766], [6.127, 3.835, 11.423], [7.519, 2.273, 19.332], [8.135, 2.548, 12.17], [7.576, 4.499, 16.739], [1.354, 3.225, 14.976], [4.935, 1.919, 13.627], [3.504, 9.652, 16.596], [4.103, 8.914, 19.262], [8.442, 8.624, 15.271]]}, "structure_after_r2SCAN": {"cell_angstrom": [10.5, 10.5, 30.0], "elements": "O Si Si Si O O O Si O O O O O O O Si O O Si Si O O Si O O Si O O Si O Si O Si O Si O O O Si O O O O O Si Si O O O Si O O O O Si O O Si O O O O O Si O Si O Si Si Si O O O O Hf O O O Hf Hf O Hf O Hf Hf O O Hf O O O O Hf O O O O Hf Hf O O O Hf O O Hf O O O O Hf O Hf Hf O O Hf Hf Hf O O O O O O O O O Hf O O Hf Hf Hf Hf O O O O Hf O O O O O O Ba Ba O O O O O O La Ba Ba La Ba O Ba", "tags": "00010101100101010011101101110001011110000001000010010101011110101100010112121211111222221212111212222222112122211212121121221211112122121122211111111111111111111", "positions_angstrom": [[7.743, 0.365, 5.798], [9.655, 6.299, 8.417], [7.18, 1.645, 6.673], [8.533, 7.01, 11.397], [1.966, 5.513, 6.0], [2.742, 3.623, 10.015], [10.245, 7.582, 7.632], [2.337, 9.928, 10.492], [3.026, 0.917, 10.768], [6.762, 8.245, 5.603], [7.498, 1.3, 8.251], [9.153, 1.345, 10.353], [8.402, 5.485, 7.766], [4.061, 7.838, 13.814], [0.429, 5.288, 8.338], [8.075, 1.51, 15.077], [3.124, 0.401, 7.024], [3.268, 7.054, 7.762], [1.388, 6.901, 14.89], [2.465, 2.475, 11.137], [4.978, 6.097, 9.9], [9.973, 4.476, 6.046], [5.728, 5.389, 11.199], [3.92, 10.371, 13.547], [5.882, 6.712, 7.591], [9.399, 5.574, 13.855], [8.215, 8.513, 12.075], [7.219, 9.875, 10.249], [1.796, 0.036, 7.894], [5.55, 1.588, 6.474], [4.544, 6.226, 8.349], [0.744, 10.181, 10.858], [3.195, 3.532, 8.441], [9.213, 6.835, 9.906], [3.846, 6.224, 13.614], [7.127, 2.634, 14.362], [9.614, 6.392, 12.44], [1.057, 1.199, 8.789], [6.973, 10.341, 8.8], [4.412, 6.795, 5.464], [4.245, 4.676, 7.966], [9.366, 8.758, 5.612], [4.045, 2.17, 8.549], [7.126, 6.233, 11.378], [7.913, 9.271, 6.193], [8.308, 4.665, 6.369], [7.144, 5.593, 5.565], [2.264, 9.379, 8.94], [2.951, 2.831, 12.614], [2.872, 6.86, 6.184], [5.365, 10.351, 8.442], [0.816, 8.354, 14.596], [7.734, 9.245, 7.841], [2.993, 8.897, 11.547], [6.051, 6.814, 5.979], [0.838, 2.257, 11.211], [7.751, 3.126, 6.343], [6.997, 9.614, 11.798], [9.268, 7.527, 20.058], [2.295, 6.854, 16.248], [0.101, 5.864, 15.022], [1.903, 3.441, 7.429], [9.567, 4.006, 13.556], [0.908, 4.65, 6.906], [8.097, 6.139, 14.579], [4.165, 9.032, 12.715], [0.64, 10.018, 6.923], [0.274, 8.526, 6.432], [4.538, 0.976, 7.592], [0.191, 1.118, 10.2], [1.712, 7.989, 5.794], [5.59, 8.842, 11.995], [6.72, 7.619, 20.69], [2.493, 5.861, 22.481], [5.778, 1.972, 19.976], [10.466, 2.366, 22.274], [1.259, 0.82, 15.974], [2.494, 9.362, 22.484], [2.469, 2.203, 19.942], [4.075, 5.754, 16.779], [5.373, 4.272, 17.09], [8.058, 5.93, 20.233], [2.708, 1.492, 18.104], [3.959, 9.36, 23.881], [6.624, 0.617, 22.779], [7.739, 2.368, 22.482], [5.211, 5.866, 22.297], [6.624, 7.615, 22.78], [9.436, 10.129, 17.152], [5.254, 0.614, 24.254], [9.29, 0.345, 19.642], [8.07, 4.117, 24.298], [8.284, 9.282, 20.327], [0.436, 2.347, 18.955], [9.344, 4.423, 20.045], [7.736, 9.367, 22.484], [2.238, 4.198, 20.644], [3.959, 2.36, 23.881], [9.216, 2.365, 23.862], [10.508, 7.616, 24.229], [8.068, 0.618, 24.297], [10.464, 5.865, 22.274], [3.958, 5.86, 23.879], [5.211, 9.366, 22.298], [2.746, 4.216, 17.122], [0.627, 0.516, 17.764], [2.811, 7.61, 24.298], [4.264, 6.176, 19.055], [2.811, 4.11, 24.297], [5.254, 7.612, 24.254], [1.379, 0.611, 22.762], [5.676, 1.376, 18.029], [4.218, 4.98, 20.539], [1.379, 4.11, 22.759], [1.673, 9.448, 18.417], [2.811, 0.61, 24.302], [4.159, 2.684, 17.236], [9.216, 5.864, 23.862], [9.441, 2.415, 20.192], [3.975, 2.03, 15.425], [10.51, 4.112, 24.23], [7.27, 6.19, 18.504], [10.507, 0.615, 24.23], [5.254, 4.114, 24.255], [8.666, 2.14, 16.487], [5.212, 2.367, 22.298], [4.002, 0.903, 20.388], [4.246, 3.296, 19.443], [2.779, 9.492, 20.121], [2.005, 7.734, 20.69], [2.494, 2.359, 22.483], [5.826, 7.766, 18.681], [1.378, 7.612, 22.759], [9.215, 9.365, 23.862], [7.775, 0.684, 17.75], [7.738, 5.866, 22.482], [1.473, 0.586, 20.689], [6.284, 4.245, 20.693], [8.069, 7.615, 24.296], [6.624, 4.116, 22.78], [10.464, 9.365, 22.274], [7.154, 0.299, 15.751], [6.837, 0.436, 20.746], [5.248, 7.462, 16.824], [9.195, 1.035, 14.015], [6.922, 0.525, 12.542], [0.996, 6.322, 18.984], [1.053, 10.582, 13.568], [4.59, 5.75, 12.301], [4.374, 5.358, 14.845], [7.248, 9.266, 18.563], [2.208, 6.121, 13.664], [6.158, 3.838, 11.406], [7.758, 2.338, 19.117], [8.302, 2.62, 12.115], [7.717, 4.54, 16.529], [1.504, 3.392, 14.923], [5.023, 1.995, 13.426], [3.62, 9.673, 16.39], [4.332, 8.992, 19.021], [8.607, 8.663, 15.128]]}, "run_times": ["melt and quench of 2 cells with the learned potential PET-MAD, 64 runs (161 atoms): 2,527 to 5,559 s each on 4 vCPUs (AMD EPYC, Intel Xeon).", "r²SCAN relaxation, 128 runs (161 atoms): 138 to 1,475 s each on 16 vCPUs (AMD EPYC, Intel Xeon).", "HSE06 single point, 4 runs (161 atoms): 414 to 770 s each on 16 vCPUs (AMD EPYC, Intel Xeon)."]}